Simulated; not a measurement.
{"series": "Sharp joins of C54 TiSi2 and TiN", "what_changes": "their faces or their orientation, and with those the strains of the match", "about": "These values are gathered from the members' own records, and the series may have further members that aren't given here. A pair of members is compared in the methods that have both. The methods disagree on it if two put it in opposite orders, each by more than any stated margin, and it's otherwise too close to tell if one is within that margin. Signs are counted likewise. A percentage is null where the mean size is within the margin. Agreement between methods doesn't show that they're right.", "quantities": [{"quantity": "the specific resistance at 300 K, in fΩ m²", "methods_and_checks": ["Landauer transmission at zero bias between perfect leads, by plane-wave DFT, with every method on one structure. The value is 1/G − (1/G₁ + 1/G₂)/2, where G₁ and G₂ are the ballistic conductances of the two leads alone. This method missed its lab check. On sharp joins of 27 pairs of elemental metals, the main method differed from the resistances measured in cold, mostly sputtered multilayers by a factor of 1.8 on average, with 16 too high, and several off by over threefold. A magnet counted by a quarter of the sum of its two spins' resistances. Without the 4 pairs that mix most in those samples the mean factor was 1.6. Where two pairs' measurements differ by over 75%, it ordered them rightly 83% of the time. Through a layer of h-BN it was many orders of magnitude under the one measurement, whose transferred sheet may not have been in clean contact. We found no usable measurement for a conducting liner, a residue or a compound's join."], "members": [{"member": "C54 TiSi2(001) | TiN(001)", "note": "7:15 cells of TiSi2:TiN, with their closest rows of metal or Si atoms 2° apart and strains of up to 1.5%. Other forms, in r²SCAN: 2.08 (0.02 J/m² higher).", "r²SCAN": 2.09, "PBEsol": 2.08, "LAK": 2.08}, {"member": "N-terminated TiN(111) | C54 TiSi2(001)", "note": "7:3 cells of TiN:TiSi2, with their closest rows of metal or Si atoms 18° apart and strains of up to 2.3%. Other forms, in r²SCAN: 1.67 (0.01 J/m² higher).", "r²SCAN": 2.59, "PBEsol": 2.49, "LAK": 2.62}, {"member": "Ti-terminated TiN(111) | C54 TiSi2(001)", "note": "7:3 cells of TiN:TiSi2, with their closest rows of metal or Si atoms 18° apart and strains of up to 2.3%.", "r²SCAN": 1.67, "PBEsol": 1.69, "LAK": 1.65}], "agreement": {"margin": 0.02, "all methods": {"on_each_member's_sign": {"agree": 3, "disagree": 0}, "on_each_pair's_order": {"agree": 3, "disagree": 0}}, "PBEsol against r²SCAN": {"on_each_member's_sign": {"agree": 3, "disagree": 0}, "on_each_pair's_order": {"agree": 3, "disagree": 0}, "mean_difference": -0.03, "mean_absolute_difference_as_percent_of_the_mean_size": 2.0, "mean_absolute_difference_in_changes_between_members_as_percent_of_their_mean_size": 13.0}, "LAK against r²SCAN": {"on_each_member's_sign": {"agree": 3, "disagree": 0}, "on_each_pair's_order": {"agree": 3, "disagree": 0}, "mean_difference": 0.0, "mean_absolute_difference_as_percent_of_the_mean_size": 0.9, "mean_absolute_difference_in_changes_between_members_as_percent_of_their_mean_size": 5.4}}}, {"quantity": "the work of adhesion (the least, where several interfaces were parted), in J/m²", "methods_and_checks": ["Plane-wave DFT, at 0 K, with the other methods as single points. Works of adhesion missed our lab check, on 12 similar pairs, nearly all with Cu. Clean cells at 0 K differed from the measurements, most of which were made hot, by 99% of their size on average (10 too high)."], "members": [{"member": "C54 TiSi2(001) | TiN(001)", "note": "7:15 cells of TiSi2:TiN, with their closest rows of metal or Si atoms 2° apart and strains of up to 1.5%.", "r²SCAN": 1.38, "PBEsol": 1.54, "RPBE": 0.93}, {"member": "N-terminated TiN(111) | C54 TiSi2(001)", "note": "7:3 cells of TiN:TiSi2, with their closest rows of metal or Si atoms 18° apart and strains of up to 2.3%.", "r²SCAN": 2.7, "PBEsol": 3.16, "RPBE": 2.05}, {"member": "Ti-terminated TiN(111) | C54 TiSi2(001)", "note": "7:3 cells of TiN:TiSi2, with their closest rows of metal or Si atoms 18° apart and strains of up to 2.3%.", "r²SCAN": 3.89, "PBEsol": 4.01, "RPBE": 3.36}], "agreement": {"margin": 0.05, "all methods": {"on_each_member's_sign": {"agree": 3, "disagree": 0}, "on_each_pair's_order": {"agree": 3, "disagree": 0}}, "PBEsol against r²SCAN": {"on_each_member's_sign": {"agree": 3, "disagree": 0}, "on_each_pair's_order": {"agree": 3, "disagree": 0}, "mean_difference": 0.247, "mean_absolute_difference_as_percent_of_the_mean_size": 9.3, "mean_absolute_difference_in_changes_between_members_as_percent_of_their_mean_size": 13.5}, "RPBE against r²SCAN": {"on_each_member's_sign": {"agree": 3, "disagree": 0}, "on_each_pair's_order": {"agree": 3, "disagree": 0}, "mean_difference": -0.543, "mean_absolute_difference_as_percent_of_the_mean_size": 20.5, "mean_absolute_difference_in_changes_between_members_as_percent_of_their_mean_size": 8.0}}}]}